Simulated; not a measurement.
{"series": "Nb on Ga in InGaZnO₄", "what_changes": "the dopant's concentration, and with it the shape of its ordered array", "about": "These values are gathered from the members' own records, and the series may have further members that aren't given here. A pair of members is compared in the methods that have both. The methods disagree on it if two put it in opposite orders, each by more than any stated margin, and it's otherwise too close to tell if one is within that margin. Signs are counted likewise. A percentage is null where the mean size is within the margin. Agreement between methods doesn't show that they're right.", "quantities": [{"quantity": "free electrons for each dopant, with holes negative", "methods_and_checks": ["Plane-wave PAW calculations in VASP 6.6.1 (our patched build) of ordered supercells with the undoped lattice, on r²SCAN's structures (with rVV10 in a layered host), with no spin–orbit coupling. Our own script unfolds their bands onto the host's."], "members": [{"member": "4% of the Ga sites (4.9×10²⁰ cm⁻³)", "note": "In r²SCAN, TASK and LAK its effect on the Fermi level is uncertain.", "r²SCAN": 2.0, "TASK": 2.0}, {"member": "6.25% of the Ga sites (7.7×10²⁰ cm⁻³)", "note": "It lowers its site's symmetry to the point group m. Another site or form lies close, and the other methods might prefer it. In r²SCAN, TASK and LAK it has a moment.", "r²SCAN": 1.0, "TASK": 1.0}, {"member": "11.1% of the Ga sites (1.4×10²¹ cm⁻³)", "note": "Another site or form lies close, and the other methods might prefer it. In HSE06, r²SCAN, TASK and LAK it has a moment.", "HSE06": 1.0, "r²SCAN": 1.0, "TASK": 1.0}, {"member": "25% of the Ga sites (3.1×10²¹ cm⁻³)", "note": "It lowers its site's symmetry to the point group m. Another site or form lies close, and the other methods might prefer it. In HSE06, r²SCAN, TASK and LAK it has a moment. In r²SCAN and LAK its own states pin the Fermi level, so its carriers are a rough estimate, which is very sensitive to its bonds and the k-mesh. In TASK its carriers are neither clearly free nor clearly bound.", "HSE06": 1.0, "r²SCAN": 0.81}]}, {"quantity": "the change in the gap between the host's band edges, at the undoped lattice, in eV", "methods_and_checks": ["Plane-wave PAW calculations in VASP 6.6.1 (our patched build) of ordered supercells with the undoped lattice, on r²SCAN's structures (with rVV10 in a layered host), with no spin–orbit coupling. Our own script unfolds their bands onto the host's. None of these functionals has the carriers' dynamical screening, which narrows a real doped crystal's gap, and only the hybrid has part of their exchange. The gap's narrowing by carriers missed our check: for Si in β-Ga₂O₃ and Zn in GaAs, HSE06 gave only about 12% of that inferred from measurements, and the meta-GGAs about 5%. For 11 isovalent dopants in tetrahedral hosts and In₂O₃, HSE06's change of gap, with the lattice free, always had the measured sign, and a median error of 0.02 eV, or 18% (15 to 34% in the meta-GGAs). It missed our check on the differences between one host's dopants. The array's shape matters. For 147 dopants in two shapes of cell, scaled to one concentration, r²SCAN's change of gap differed by a median of 0.012 eV (28% of it), and for one in ten by over 0.04 eV, or more than its own size. The edges are the host's own, at 0.33 of the way from Γ to Z and at Γ, and each is the mean of any states that the dopant splits, at one k-point of the cell. Its own states, a split-off one or another valley may lie further into the gap."], "members": [{"member": "4% of the Ga sites (4.9×10²⁰ cm⁻³)", "note": "In r²SCAN, TASK and LAK its effect on the Fermi level is uncertain.", "r²SCAN": 0.005, "TASK": -0.003, "LAK": 0.017}, {"member": "6.25% of the Ga sites (7.7×10²⁰ cm⁻³)", "note": "It lowers its site's symmetry to the point group m. Another site or form lies close, and the other methods might prefer it. In r²SCAN, TASK and LAK it has a moment.", "r²SCAN": 0.054, "TASK": 0.033, "LAK": 0.067}, {"member": "11.1% of the Ga sites (1.4×10²¹ cm⁻³)", "note": "Another site or form lies close, and the other methods might prefer it. In HSE06, r²SCAN, TASK and LAK it has a moment.", "HSE06": -0.026, "r²SCAN": 0.11, "TASK": 0.077, "LAK": 0.125}, {"member": "25% of the Ga sites (3.1×10²¹ cm⁻³)", "note": "It lowers its site's symmetry to the point group m. Another site or form lies close, and the other methods might prefer it. In HSE06, r²SCAN, TASK and LAK it has a moment. In r²SCAN and LAK its own states pin the Fermi level, so its carriers are a rough estimate, which is very sensitive to its bonds and the k-mesh. In TASK its carriers are neither clearly free nor clearly bound.", "HSE06": -0.056, "r²SCAN": 0.193, "TASK": 0.116, "LAK": 0.226}], "agreement": {"margin": 0.01, "all methods": {"on_each_member's_sign": {"agree": 1, "disagree": 2, "too_close_to_tell": 1}, "on_each_pair's_order": {"agree": 5, "disagree": 1}}, "TASK against r²SCAN": {"on_each_member's_sign": {"agree": 3, "disagree": 0, "too_close_to_tell": 1}, "on_each_pair's_order": {"agree": 6, "disagree": 0}, "mean_difference": -0.0348, "mean_absolute_difference_as_percent_of_the_mean_size": 38.4, "mean_absolute_difference_in_changes_between_members_as_percent_of_their_mean_size": 35.3}, "LAK against r²SCAN": {"on_each_member's_sign": {"agree": 3, "disagree": 0, "too_close_to_tell": 1}, "on_each_pair's_order": {"agree": 6, "disagree": 0}, "mean_difference": 0.0183, "mean_absolute_difference_as_percent_of_the_mean_size": 20.2, "mean_absolute_difference_in_changes_between_members_as_percent_of_their_mean_size": 10.5}, "HSE06 against r²SCAN": {"on_each_member's_sign": {"agree": 0, "disagree": 2}, "on_each_pair's_order": {"agree": 0, "disagree": 1}, "mean_difference": -0.193, "mean_absolute_difference_as_percent_of_the_mean_size": 127.1, "mean_absolute_difference_in_changes_between_members_as_percent_of_their_mean_size": 136.1}}}, {"quantity": "the change in the gap once the lattice is free, in eV", "methods_and_checks": ["Plane-wave PAW calculations in VASP 6.6.1 (our patched build) of ordered supercells with the undoped lattice, on r²SCAN's structures (with rVV10 in a layered host), with no spin–orbit coupling. Our own script unfolds their bands onto the host's. None of these functionals has the carriers' dynamical screening, which narrows a real doped crystal's gap, and only the hybrid has part of their exchange. The gap's narrowing by carriers missed our check: for Si in β-Ga₂O₃ and Zn in GaAs, HSE06 gave only about 12% of that inferred from measurements, and the meta-GGAs about 5%. For 11 isovalent dopants in tetrahedral hosts and In₂O₃, HSE06's change of gap, with the lattice free, always had the measured sign, and a median error of 0.02 eV, or 18% (15 to 34% in the meta-GGAs). It missed our check on the differences between one host's dopants. The array's shape matters. For 147 dopants in two shapes of cell, scaled to one concentration, r²SCAN's change of gap differed by a median of 0.012 eV (28% of it), and for one in ten by over 0.04 eV, or more than its own size. The edges are the host's own, at 0.33 of the way from Γ to Z and at Γ, and each is the mean of any states that the dopant splits, at one k-point of the cell. Its own states, a split-off one or another valley may lie further into the gap. To that is added the undoped host's change of gap, in r²SCAN, under the strain that would free the doped cell."], "members": [{"member": "4% of the Ga sites (4.9×10²⁰ cm⁻³)", "note": "In r²SCAN, TASK and LAK its effect on the Fermi level is uncertain.", "r²SCAN": -0.024, "TASK": -0.032, "LAK": -0.012}, {"member": "6.25% of the Ga sites (7.7×10²⁰ cm⁻³)", "note": "It lowers its site's symmetry to the point group m. Another site or form lies close, and the other methods might prefer it. In r²SCAN, TASK and LAK it has a moment.", "r²SCAN": 0.018, "TASK": -0.003, "LAK": 0.031}, {"member": "11.1% of the Ga sites (1.4×10²¹ cm⁻³)", "note": "Another site or form lies close, and the other methods might prefer it. In HSE06, r²SCAN, TASK and LAK it has a moment.", "HSE06": -0.088, "r²SCAN": 0.048, "TASK": 0.016, "LAK": 0.064}, {"member": "25% of the Ga sites (3.1×10²¹ cm⁻³)", "note": "It lowers its site's symmetry to the point group m. Another site or form lies close, and the other methods might prefer it. In HSE06, r²SCAN, TASK and LAK it has a moment. In r²SCAN and LAK its own states pin the Fermi level, so its carriers are a rough estimate, which is very sensitive to its bonds and the k-mesh. In TASK its carriers are neither clearly free nor clearly bound.", "HSE06": -0.184, "r²SCAN": 0.066, "TASK": -0.011, "LAK": 0.099}], "agreement": {"margin": 0.01, "all methods": {"on_each_member's_sign": {"agree": 1, "disagree": 2, "too_close_to_tell": 1}, "on_each_pair's_order": {"agree": 4, "disagree": 1, "too_close_to_tell": 1}}, "TASK against r²SCAN": {"on_each_member's_sign": {"agree": 2, "disagree": 1, "too_close_to_tell": 1}, "on_each_pair's_order": {"agree": 4, "disagree": 1, "too_close_to_tell": 1}, "mean_difference": -0.0345, "mean_absolute_difference_as_percent_of_the_mean_size": 88.5, "mean_absolute_difference_in_changes_between_members_as_percent_of_their_mean_size": 72.7}, "LAK against r²SCAN": {"on_each_member's_sign": {"agree": 4, "disagree": 0}, "on_each_pair's_order": {"agree": 6, "disagree": 0}, "mean_difference": 0.0185, "mean_absolute_difference_as_percent_of_the_mean_size": 47.4, "mean_absolute_difference_in_changes_between_members_as_percent_of_their_mean_size": 22.0}, "HSE06 against r²SCAN": {"on_each_member's_sign": {"agree": 0, "disagree": 2}, "on_each_pair's_order": {"agree": 0, "disagree": 1}, "mean_difference": -0.193, "mean_absolute_difference_as_percent_of_the_mean_size": 338.6, "mean_absolute_difference_in_changes_between_members_as_percent_of_their_mean_size": 633.3}}}, {"quantity": "the Fermi level's depth into the conduction band, in eV", "methods_and_checks": ["Plane-wave PAW calculations in VASP 6.6.1 (our patched build) of ordered supercells with the undoped lattice, on r²SCAN's structures (with rVV10 in a layered host), with no spin–orbit coupling. Our own script unfolds their bands onto the host's. The rise of the absorption edge, or of the Fermi level over the valence edge, missed our check: for 10 donors in oxides and GaN, HSE06's was always above the measured one, by a median of 0.24 eV, or 82%, and the meta-GGAs' by 0.23 to 0.29 eV. It had the right order in 39 of the 41 pairs of one lab's samples that differ by over 0.05 eV. Between two shapes of cell, for 120 donors and acceptors in r²SCAN, the dopant's effect on the Fermi level differed by a median of 0.006 eV (2% of its depth), and for one in ten by over 0.04 eV (9%). Its effect on the mass differed by under 4% of the mass for nine in ten."], "members": [{"member": "4% of the Ga sites (4.9×10²⁰ cm⁻³)", "note": "In r²SCAN, TASK and LAK its effect on the Fermi level is uncertain.", "r²SCAN": 1.111, "TASK": 1.034, "LAK": 1.081}, {"member": "6.25% of the Ga sites (7.7×10²⁰ cm⁻³)", "note": "It lowers its site's symmetry to the point group m. Another site or form lies close, and the other methods might prefer it. In r²SCAN, TASK and LAK it has a moment.", "TASK": 0.897, "LAK": 0.942}, {"member": "11.1% of the Ga sites (1.4×10²¹ cm⁻³)", "note": "Another site or form lies close, and the other methods might prefer it. In HSE06, r²SCAN, TASK and LAK it has a moment.", "HSE06": 1.306, "r²SCAN": 1.268, "LAK": 1.235}, {"member": "25% of the Ga sites (3.1×10²¹ cm⁻³)", "note": "It lowers its site's symmetry to the point group m. Another site or form lies close, and the other methods might prefer it. In HSE06, r²SCAN, TASK and LAK it has a moment. In r²SCAN and LAK its own states pin the Fermi level, so its carriers are a rough estimate, which is very sensitive to its bonds and the k-mesh. In TASK its carriers are neither clearly free nor clearly bound.", "r²SCAN": 1.795, "LAK": 1.667}], "agreement": {"margin": 0.03, "all methods": {"on_each_member's_sign": {"agree": 4, "disagree": 0}, "on_each_pair's_order": {"agree": 4, "disagree": 0}}, "r²SCAN against LAK": {"on_each_member's_sign": {"agree": 3, "disagree": 0}, "on_each_pair's_order": {"agree": 3, "disagree": 0}, "mean_difference": 0.0637, "mean_absolute_difference_as_percent_of_the_mean_size": 4.8, "mean_absolute_difference_in_changes_between_members_as_percent_of_their_mean_size": 16.7}, "TASK against LAK": {"on_each_member's_sign": {"agree": 2, "disagree": 0}, "on_each_pair's_order": {"agree": 1, "disagree": 0}, "mean_difference": -0.046, "mean_absolute_difference_as_percent_of_the_mean_size": 4.5, "mean_absolute_difference_in_changes_between_members_as_percent_of_their_mean_size": 1.4}}}, {"quantity": "the electrons' optical mass, in free electron masses", "methods_and_checks": ["Plane-wave PAW calculations in VASP 6.6.1 (our patched build) of ordered supercells with the undoped lattice, on r²SCAN's structures (with rVV10 in a layered host), with no spin–orbit coupling. Our own script unfolds their bands onto the host's. The masses missed our check against measured plasma energies: for 10 pairs of host and dopant, HSE06's median error was 32%, and the meta-GGAs' 19 to 34%. In HSE06, Mo in In₂O₃ got no mass, and counts as a miss. P in Ge was within 1%, Sn in In₂O₃ about 10% too light, C in GaAs 45% too heavy, and Nb in SrTiO₃ 65% too light. Two labs' masses for Al in ZnO themselves differ by a factor of 1.8. Between two shapes of cell, for 120 donors and acceptors in r²SCAN, the dopant's effect on the Fermi level differed by a median of 0.006 eV (2% of its depth), and for one in ten by over 0.04 eV (9%). Its effect on the mass differed by under 4% of the mass for nine in ten."], "members": [{"member": "4% of the Ga sites (4.9×10²⁰ cm⁻³)", "note": "In r²SCAN, TASK and LAK its effect on the Fermi level is uncertain.", "r²SCAN": 0.422, "TASK": 0.442, "LAK": 0.425}, {"member": "6.25% of the Ga sites (7.7×10²⁰ cm⁻³)", "note": "It lowers its site's symmetry to the point group m. Another site or form lies close, and the other methods might prefer it. In r²SCAN, TASK and LAK it has a moment.", "TASK": 0.409, "LAK": 0.404}, {"member": "11.1% of the Ga sites (1.4×10²¹ cm⁻³)", "note": "Another site or form lies close, and the other methods might prefer it. In HSE06, r²SCAN, TASK and LAK it has a moment.", "HSE06": 0.46, "r²SCAN": 0.489, "LAK": 0.494}, {"member": "25% of the Ga sites (3.1×10²¹ cm⁻³)", "note": "It lowers its site's symmetry to the point group m. Another site or form lies close, and the other methods might prefer it. In HSE06, r²SCAN, TASK and LAK it has a moment. In r²SCAN and LAK its own states pin the Fermi level, so its carriers are a rough estimate, which is very sensitive to its bonds and the k-mesh. In TASK its carriers are neither clearly free nor clearly bound."}], "agreement": {"margin": 0.04, "all methods": {"on_each_member's_sign": {"agree": 3, "disagree": 0}, "on_each_pair's_order": {"agree": 1, "disagree": 0, "too_close_to_tell": 1}}, "r²SCAN against LAK": {"on_each_member's_sign": {"agree": 2, "disagree": 0}, "on_each_pair's_order": {"agree": 1, "disagree": 0}, "mean_difference": -0.004, "mean_absolute_difference_as_percent_of_the_mean_size": 0.9, "mean_absolute_difference_in_changes_between_members_as_percent_of_their_mean_size": 2.9}, "TASK against LAK": {"on_each_member's_sign": {"agree": 2, "disagree": 0}, "on_each_pair's_order": {"agree": 0, "disagree": 0, "too_close_to_tell": 1}, "mean_difference": 0.011, "mean_absolute_difference_as_percent_of_the_mean_size": 2.7, "mean_absolute_difference_in_changes_between_members_as_percent_of_their_mean_size": null}}}, {"quantity": "the electrons' optical mass over that of the undoped host's rigid bands with as many, less one, in %", "methods_and_checks": ["Plane-wave PAW calculations in VASP 6.6.1 (our patched build) of ordered supercells with the undoped lattice, on r²SCAN's structures (with rVV10 in a layered host), with no spin–orbit coupling. Our own script unfolds their bands onto the host's. Between two shapes of cell, for 120 donors and acceptors in r²SCAN, the dopant's effect on the Fermi level differed by a median of 0.006 eV (2% of its depth), and for one in ten by over 0.04 eV (9%). Its effect on the mass differed by under 4% of the mass for nine in ten."], "members": [{"member": "4% of the Ga sites (4.9×10²⁰ cm⁻³)", "note": "In r²SCAN, TASK and LAK its effect on the Fermi level is uncertain.", "r²SCAN": 2.0, "TASK": 4.0, "LAK": 2.0}, {"member": "6.25% of the Ga sites (7.7×10²⁰ cm⁻³)", "note": "It lowers its site's symmetry to the point group m. Another site or form lies close, and the other methods might prefer it. In r²SCAN, TASK and LAK it has a moment.", "TASK": 2.0, "LAK": 3.0}, {"member": "11.1% of the Ga sites (1.4×10²¹ cm⁻³)", "note": "Another site or form lies close, and the other methods might prefer it. In HSE06, r²SCAN, TASK and LAK it has a moment.", "HSE06": 2.0, "r²SCAN": 5.0, "LAK": 7.0}, {"member": "25% of the Ga sites (3.1×10²¹ cm⁻³)", "note": "It lowers its site's symmetry to the point group m. Another site or form lies close, and the other methods might prefer it. In HSE06, r²SCAN, TASK and LAK it has a moment. In r²SCAN and LAK its own states pin the Fermi level, so its carriers are a rough estimate, which is very sensitive to its bonds and the k-mesh. In TASK its carriers are neither clearly free nor clearly bound."}], "agreement": {"margin": 8.0, "all methods": {"on_each_member's_sign": {"agree": 0, "disagree": 0, "too_close_to_tell": 3}, "on_each_pair's_order": {"agree": 0, "disagree": 0, "too_close_to_tell": 2}}, "r²SCAN against LAK": {"on_each_member's_sign": {"agree": 0, "disagree": 0, "too_close_to_tell": 2}, "on_each_pair's_order": {"agree": 0, "disagree": 0, "too_close_to_tell": 1}, "mean_difference": -1.0, "mean_absolute_difference_as_percent_of_the_mean_size": null, "mean_absolute_difference_in_changes_between_members_as_percent_of_their_mean_size": null}, "TASK against LAK": {"on_each_member's_sign": {"agree": 0, "disagree": 0, "too_close_to_tell": 2}, "on_each_pair's_order": {"agree": 0, "disagree": 0, "too_close_to_tell": 1}, "mean_difference": 0.5, "mean_absolute_difference_as_percent_of_the_mean_size": null, "mean_absolute_difference_in_changes_between_members_as_percent_of_their_mean_size": null}}}, {"quantity": "the rise of the vertical absorption edge with electrons, at the undoped lattice, in eV", "methods_and_checks": ["Plane-wave PAW calculations in VASP 6.6.1 (our patched build) of ordered supercells with the undoped lattice, on r²SCAN's structures (with rVV10 in a layered host), with no spin–orbit coupling. Our own script unfolds their bands onto the host's. None of these functionals has the carriers' dynamical screening, which narrows a real doped crystal's gap, and only the hybrid has part of their exchange. The rise of the absorption edge, or of the Fermi level over the valence edge, missed our check: for 10 donors in oxides and GaN, HSE06's was always above the measured one, by a median of 0.24 eV, or 82%, and the meta-GGAs' by 0.23 to 0.29 eV. It had the right order in 39 of the 41 pairs of one lab's samples that differ by over 0.05 eV."], "members": [{"member": "4% of the Ga sites (4.9×10²⁰ cm⁻³)", "note": "In r²SCAN, TASK and LAK its effect on the Fermi level is uncertain.", "r²SCAN": 1.118, "TASK": 1.034, "LAK": 1.1}, {"member": "6.25% of the Ga sites (7.7×10²⁰ cm⁻³)", "note": "It lowers its site's symmetry to the point group m. Another site or form lies close, and the other methods might prefer it. In r²SCAN, TASK and LAK it has a moment.", "TASK": 0.931, "LAK": 1.009}, {"member": "11.1% of the Ga sites (1.4×10²¹ cm⁻³)", "note": "Another site or form lies close, and the other methods might prefer it. In HSE06, r²SCAN, TASK and LAK it has a moment.", "HSE06": 1.282, "r²SCAN": 1.381, "LAK": 1.362}, {"member": "25% of the Ga sites (3.1×10²¹ cm⁻³)", "note": "It lowers its site's symmetry to the point group m. Another site or form lies close, and the other methods might prefer it. In HSE06, r²SCAN, TASK and LAK it has a moment. In r²SCAN and LAK its own states pin the Fermi level, so its carriers are a rough estimate, which is very sensitive to its bonds and the k-mesh. In TASK its carriers are neither clearly free nor clearly bound.", "r²SCAN": 1.987, "LAK": 1.891}], "agreement": {"margin": 0.03, "all methods": {"on_each_member's_sign": {"agree": 4, "disagree": 0}, "on_each_pair's_order": {"agree": 4, "disagree": 0}}, "r²SCAN against LAK": {"on_each_member's_sign": {"agree": 3, "disagree": 0}, "on_each_pair's_order": {"agree": 3, "disagree": 0}, "mean_difference": 0.0443, "mean_absolute_difference_as_percent_of_the_mean_size": 3.1, "mean_absolute_difference_in_changes_between_members_as_percent_of_their_mean_size": 9.9}, "TASK against LAK": {"on_each_member's_sign": {"agree": 2, "disagree": 0}, "on_each_pair's_order": {"agree": 1, "disagree": 0}, "mean_difference": -0.072, "mean_absolute_difference_as_percent_of_the_mean_size": 6.8, "mean_absolute_difference_in_changes_between_members_as_percent_of_their_mean_size": 13.2}}}, {"quantity": "the lattice's mean linear strain over the dopants' density, in Å³", "methods_and_checks": [{"for": ["4% of the Ga sites (4.9×10²⁰ cm⁻³)", "6.25% of the Ga sites (7.7×10²⁰ cm⁻³)", "11.1% of the Ga sites (1.4×10²¹ cm⁻³)"], "about": "r²SCAN in VASP 6.6.1 (our patched build): the stress of an ordered supercell, relaxed at the undoped lattice, over the host's stiffness. Against measured lattices, for 17 dopants in Si, Ge, diamond, GaAs, GaSb and two oxides, the median error in the strain over the dopants' density was 0.25 Å³, or 9%, with every sign right, which passed our check. In those oxides, Nb's in SrTiO₃ was 1% too large, and Sn's in In₂O₃ 37% too small. It has no layered host."}, {"for": ["25% of the Ga sites (3.1×10²¹ cm⁻³)"], "about": "r²SCAN in VASP 6.6.1 (our patched build): the stress of an ordered supercell, relaxed at the undoped lattice, over the host's stiffness. Against measured lattices, for 17 dopants in Si, Ge, diamond, GaAs, GaSb and two oxides, the median error in the strain over the dopants' density was 0.25 Å³, or 9%, with every sign right, which passed our check. In those oxides, Nb's in SrTiO₃ was 1% too large, and Sn's in In₂O₃ 37% too small. It has no layered host. "}], "members": [{"member": "4% of the Ga sites (4.9×10²⁰ cm⁻³)", "note": "In r²SCAN, TASK and LAK its effect on the Fermi level is uncertain.", "r²SCAN": 5.64}, {"member": "6.25% of the Ga sites (7.7×10²⁰ cm⁻³)", "note": "It lowers its site's symmetry to the point group m. Another site or form lies close, and the other methods might prefer it. In r²SCAN, TASK and LAK it has a moment.", "r²SCAN": 4.17}, {"member": "11.1% of the Ga sites (1.4×10²¹ cm⁻³)", "note": "Another site or form lies close, and the other methods might prefer it. In HSE06, r²SCAN, TASK and LAK it has a moment.", "r²SCAN": 4.04}, {"member": "25% of the Ga sites (3.1×10²¹ cm⁻³)", "note": "It lowers its site's symmetry to the point group m. Another site or form lies close, and the other methods might prefer it. In HSE06, r²SCAN, TASK and LAK it has a moment. In r²SCAN and LAK its own states pin the Fermi level, so its carriers are a rough estimate, which is very sensitive to its bonds and the k-mesh. In TASK its carriers are neither clearly free nor clearly bound.", "r²SCAN": 3.73}]}]}